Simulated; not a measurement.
{"formula": "Cs2Li3GaSe4", "space_group": "Ibam", "property": "refractive index and optical absorption", "method": {"name": "r²SCAN+rVV10 by independent particles, moved to HSE06's gap, without excitons, local fields, phonons or spin–orbit coupling", "program": "dft", "known_error": "In our tests on 54 crystals with direct gaps over 1.2 eV, it missed the refractive index measured below the gap by 3% on average, while Abbe numbers were about a quarter too high, and absorption near the edge was often only half the measured."}, "notes": ["The onsets share the error of HSE06's gap. In our tests on 150 semiconductors to which it gave 1 to 4 eV, HSE06 missed the measured gap by 0.3 eV on average, and was up to about 1 eV too narrow in ionic ones.", "The remaining notes are on the crystal's structure and ground state.", "The gap in r²SCAN+rVV10 is typically 20 to 30% too narrow, by our tests."], "caution": "Some of these results are doubtful; see the notes after them.", "structure": {"cell": {"a": 6.039, "b": 12.037, "c": 14.352}, "sites": [["Cs", "8j", 0.2369, 0.1266, 0], ["Li", "4a", 0, 0, 0.25], ["Li", "8g", 0, 0.2434, 0.25], ["Ga", "4b", 0.5, 0, 0.25], ["Se", "16k", 0.2313, 0.381, 0.154]], "relaxed_in": "r²SCAN+rVV10", "starting_structure": "a guess, made by putting other elements into another crystal's structure, and relaxing or resizing it with learned potentials"}, "values": {"refractive_index_at_long_wavelengths": 2.11, "electronic_permittivity": 4.46, "refractive_index_at_589_nm": 2.2, "refractive_index_at_589_nm_by_polarisation": {"along a": 2.2, "along b": 2.21, "along c": 2.19}, "birefringence_at_long_wavelengths": 0.022, "birefringence_at_589_nm": 0.024, "abbe_number": 17, "onset_of_direct_absorption_at_1_per_μm_eV": 3.77, "onset_above_band_gap_eV": 0.06, "onset_of_direct_absorption_at_10_per_μm_eV": 4.03, "direct_absorption_at_589_nm_per_μm": 0, "efficiency_of_an_ideal_solar_cell_0.5_μm_thick_by_direct_absorption_percent": 0.3}, "ground_state": {"method": "r²SCAN+rVV10", "program": "dft", "energy_above_hull_meV_per_atom": 0, "magnetic_order": "none"}, "notes_on_the_results": {"notes": ["Every transition is moved up by 0.46 eV, which makes the least direct gap 3.75 eV, as in HSE06. The band gap in HSE06 is 3.72 eV, and without phonons nothing is absorbed between the two.", "The transition across r²SCAN+rVV10's least direct gap, at Γ, is allowed: its Kane energy 2|p|²/m is 7.89 eV, as a mean over polarisations (7.5 along a, 7.7 along b and 8.5 along c). That is summed over the 3 transitions within about 0.03 eV of the lowest.", "The polarisations' onsets lie close together: their spread, from where one reaches 1 per μm to where all do, is 0.04 eV.", "Up to 11 eV, the mean ε₂, smoothed by 0.1 eV, has a peak of 10 at 6.3 eV.", "Spin–orbit coupling, which is left out, narrows the band gap by 0.06 eV, and may move the onsets by as much."]}, "run_times": {"this_property": ["HSE06 single point with band energies (20 atoms, 12 k-points, bands at 7 k-points): 56 s on 16 vCPUs (Intel Xeon).", "r²SCAN+rVV10 single point with independent-particle optics (20 atoms, 45 k-points, 198 bands, k·p interpolation between the k-points): 3.9 min on 4 vCPUs (Intel Xeon).", "r²SCAN+rVV10 single point with independent-particle optics (20 atoms, 45 k-points, 1 k-point for the optics, 41 empty bands): 86 s on 4 vCPUs (Intel Xeon).", "Together these used 36 vCPU-minutes."]}}